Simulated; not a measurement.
{"material": "amorphous SiO₂/largely crystalline HfO₂ with an oxide layer of 75% Sr and 25% Al", "family": "dipole layers between amorphous silica and largely crystalline hafnia", "design": {"dopant": "Al", "codopant": "Sr", "share": 75}, "added_cations_1e14_per_cm2": {"Al": 1.81, "Sr": 5.44}, "method": "Learned potentials made this structure. NEP89 quenched the two films, and PET-MAD relaxed them, and then, with every mass set to 25 u, melted the middle of the stack at 5000 K, held it at 3200 K for 4.5 ps, cooled it to 1400 K in 9 ps and then to 100 K, and relaxed it. r²SCAN at 500 eV (PAW, Γ point, dipole correction) then relaxed it for up to 12 steps, towards 0.12 eV/Å. Atoms tagged 0 stayed where the potentials put them, and those tagged 2 moved as one body. The undoped stacks' and crystalline oxides' values were calculated beforehand in the DFT code, with the same PAW files. A threshold shift is the vacuum step of a blank, which is the same stack with a layer of HfO₂, less this stack's.", "check_against_measurements": "This method missed its check: for six elements, differences between mean shifts were 0.32 V off, where 0.25 was allowed and predicting no change gives 0.44. That supports a large change's direction, and not its size. The other quantities are unchecked. Measured with Al alone, in other stacks: +40 mV for each 10¹⁴/cm² (Suarez-Segovia et al., IEEE Electron Device Letters), and +0.12 V for 0.56 nm of its oxide (Zheng et al., IEEE Transactions on Electron Devices, 2022). Measured with Sr alone, in other stacks: the most negative of five caps of unknown dose (Kirsch et al., Applied Physics Letters, 2008), whose shifts were 0.25 to 0.6 V in size (Sivasubramani et al., VLSI Symposium 2007).", "limits": "There is no silicon channel, gate metal or fixed charge, and the layer was put at the interface by hand. The potentials have no explicit long-range electrostatics. PET-MAD's energies favour large dipoles more than r²SCAN's do, so it probably exaggerates differences between layers. The slab's free faces can set its gap. The melt's height is fixed by an assumed volume for each oxide, which the added thickness mostly repeats.", "note": "This is one small glass. Its step scatters from glass to glass by 0.6 to 1.2 V, depending on the layer, so only the mean of many is a prediction. A state's shares are as the DFT code divides it among the atoms, and another division would give other shares.", "zero_of_the_shifts": "The blank only adds HfO₂ to HfO₂, which should shift nothing, yet its vacuum step lies 0.26 ± 0.05 V from that of the stack with no layer, for an unknown cause. So the zero of these shifts is unsure by about that much, and those from the blank were mostly more negative than the measured ones.", "threshold_shift_of_all_cells_V": {"mean": -0.864, "standard_error": 0.083, "cells": 128, "mean_from_the_stack_with_no_layer": -0.599}, "r2SCAN": {"vacuum_step_hafnia_less_silica_eV": -1.324, "slab_gap_eV": 3.702, "highest_filled_state_shares": {"O": 0.94, "Si": 0.05, "Hf": 0.0, "Sr": 0.01, "Al": 0.0}, "lowest_empty_state_shares": {"O": 0.48, "Si": 0.01, "Hf": 0.49, "Sr": 0.01, "Al": 0.01}, "threshold_shift_V": -0.371, "largest_force_left_eV_per_angstrom": 0.113, "dopants": {"Al": {"effective_coordination_number": 3.96, "oxygen_bond_angstrom": 1.761, "share_of_its_oxygens_on_Si": 0.12, "share_of_its_oxygens_on_Hf": 0.88}, "Sr": {"effective_coordination_number": 5.52, "oxygen_bond_angstrom": 2.577, "share_of_its_oxygens_on_Si": 0.62, "share_of_its_oxygens_on_Hf": 0.41}}, "Si_O_Si_bridges": 42, "oxygens_on_one_Si": 12, "O_O_bonds": 0}, "structure_from_the_learned_potentials": {"cell_angstrom": [10.5, 10.5, 29.0], "elements": "O O O O O Si Si O O O O O O O Si O O Si O O O Si Si Si Si O O Si O O O Si O Si O O O O O O O Si O O O Si O Si O O Si Si O O Si O Si O O Si Si O O O Si O Si O O Si O Si O O O O Hf Hf O Hf Hf O O O O O O O O Hf O O Hf Hf O Hf O Hf Hf O O O Hf O Hf Hf O Hf O Hf O O O O Hf O Hf Hf O Hf O Hf O Hf O O O O O O O O O O O O O O O Hf Hf Hf O O Sr O Sr O Al Sr O O O O O Al O Sr Sr O Sr", "tags": "00010000110000011110000101110100111110010010011010111110110100111001111021121221221111122221212221111121122211212212122211121112221211222121211211111111111111111", "positions_angstrom": [[8.595, 2.858, 5.286], [7.49, 2.323, 7.596], [4.572, 2.184, 7.881], [2.082, 5.418, 12.12], [8.938, 7.068, 8.538], [7.246, 3.088, 6.187], [4.482, 1.883, 6.292], [7.182, 4.684, 6.47], [7.297, 3.624, 11.89], [3.429, 0.8, 9.864], [0.291, 10.341, 7.951], [3.583, 8.041, 5.834], [9.866, 8.601, 6.244], [5.073, 6.066, 6.398], [10.054, 2.414, 5.888], [9.946, 4.775, 11.696], [4.437, 6.734, 12.048], [4.887, 1.537, 9.326], [5.253, 2.878, 10.204], [5.875, 2.416, 5.607], [7.478, 7.368, 6.436], [3.532, 6.531, 6.438], [8.811, 2.454, 8.518], [4.531, 0.946, 16.047], [6.568, 6.095, 6.973], [8.741, 3.651, 9.601], [1.804, 9.155, 10.24], [3.805, 4.008, 16.061], [2.935, 6.519, 7.959], [3.502, 5.065, 10.001], [10.207, 0.818, 5.55], [3.209, 9.513, 6.422], [2.934, 4.111, 17.472], [0.568, 9.012, 11.305], [3.293, 8.803, 13.241], [4.678, 4.283, 12.292], [8.992, 1.144, 9.461], [2.65, 5.409, 5.625], [6.499, 6.269, 8.594], [5.992, 0.449, 9.386], [4.184, 0.282, 6.046], [2.167, 3.931, 6.166], [1.001, 5.651, 9.724], [8.343, 9.506, 8.063], [10.048, 2.59, 7.498], [7.604, 6.967, 9.589], [4.597, 5.321, 15.614], [9.527, 10.202, 8.96], [7.85, 5.861, 10.771], [0.786, 3.398, 5.462], [3.639, 5.355, 11.583], [4.402, 8.386, 12.179], [9.777, 9.426, 10.351], [4.274, 8.992, 10.676], [0.676, 5.822, 11.318], [2.064, 4.099, 7.8], [3.198, 9.679, 9.62], [5.832, 8.977, 12.852], [1.741, 9.798, 5.826], [8.473, 4.415, 10.994], [8.673, 8.107, 7.268], [3.147, 9.31, 8.024], [0.349, 7.384, 11.668], [7.83, 9.342, 14.62], [6.227, 9.23, 14.487], [3.262, 2.797, 5.761], [2.335, 5.307, 8.871], [7.147, 8.24, 10.347], [5.435, 1.685, 12.534], [5.689, 3.031, 11.75], [0.721, 10.003, 12.523], [0.245, 10.005, 6.36], [3.852, 2.62, 23.647], [5.425, 4.563, 18.106], [7.651, 6.256, 19.49], [1.41, 2.619, 23.708], [8.698, 0.988, 19.618], [2.559, 4.368, 23.282], [9.06, 7.868, 21.693], [0.646, 9.654, 18.26], [10.471, 6.118, 22.183], [9.1, 9.624, 23.644], [4.969, 6.078, 20.103], [2.166, 8.249, 18.539], [1.324, 6.268, 16.403], [4.601, 0.347, 17.573], [2.582, 2.747, 19.87], [9.1, 2.623, 23.646], [6.658, 2.621, 23.7], [2.558, 0.868, 23.281], [6.339, 0.871, 21.882], [7.504, 8.222, 17.786], [7.805, 4.37, 23.275], [3.79, 4.306, 19.44], [1.41, 9.617, 23.706], [10.473, 2.62, 22.177], [9.062, 0.877, 21.69], [0.947, 4.107, 16.169], [3.521, 1.123, 19.505], [7.13, 0.854, 17.944], [7.473, 2.915, 16.003], [9.709, 0.556, 18.007], [2.559, 7.867, 23.283], [5.056, 2.43, 19.567], [0.994, 6.372, 18.377], [5.221, 6.121, 22.173], [6.335, 4.371, 21.884], [7.806, 7.87, 23.275], [7.555, 9.666, 19.909], [6.574, 2.879, 17.908], [3.812, 0.871, 21.696], [10.065, 7.848, 18.024], [6.659, 6.121, 23.699], [3.852, 9.623, 23.653], [8.718, 7.932, 19.6], [3.81, 7.874, 21.696], [3.79, 7.648, 19.623], [7.808, 0.871, 23.273], [1.087, 0.87, 21.892], [10.474, 9.618, 22.177], [10.189, 6.178, 20.048], [9.188, 4.296, 19.554], [2.548, 5.942, 19.552], [5.221, 2.62, 22.174], [0.171, 4.513, 18.091], [7.466, 6.017, 15.948], [10.112, 2.57, 20.088], [1.085, 4.371, 21.896], [1.412, 6.118, 23.714], [3.855, 6.121, 23.65], [10.224, 9.577, 20.085], [6.66, 9.621, 23.701], [4.766, 2.582, 16.255], [4.702, 9.627, 19.943], [9.057, 4.376, 21.691], [3.808, 4.374, 21.693], [9.1, 6.12, 23.655], [7.69, 2.768, 19.599], [1.087, 7.865, 21.894], [6.166, 9.617, 18.408], [5.221, 9.621, 22.178], [6.538, 6.292, 17.797], [3.066, 0.713, 15.39], [6.337, 7.872, 21.884], [2.886, 0.654, 12.791], [2.058, 0.632, 18.097], [7.194, 10.328, 11.212], [8.021, 4.456, 17.843], [1.572, 0.821, 16.325], [6.089, 5.912, 13.874], [5.531, 7.981, 15.188], [2.585, 3.728, 15.027], [5.005, 7.761, 18.011], [0.714, 9.751, 16.197], [9.786, 4.704, 15.276], [8.293, 4.452, 16.084], [0.508, 2.139, 15.997], [9.441, 7.668, 15.618], [3.193, 7.723, 15.584], [5.627, 0.167, 15.133], [8.775, 0.882, 15.789]]}, "structure_after_r2SCAN": {"cell_angstrom": [10.5, 10.5, 29.0], "elements": "O O O O O Si Si O O O O O O O Si O O Si O O O Si Si Si Si O O Si O O O Si O Si O O O O O O O Si O O O Si O Si O O Si Si O O Si O Si O O Si Si O O O Si O Si O O Si O Si O O O O Hf Hf O Hf Hf O O O O O O O O Hf O O Hf Hf O Hf O Hf Hf O O O Hf O Hf Hf O Hf O Hf O O O O Hf O Hf Hf O Hf O Hf O Hf O O O O O O O O O O O O O O O Hf Hf Hf O O Sr O Sr O Al Sr O O O O O Al O Sr Sr O Sr", "tags": "00010000110000011110000101110100111110010010011010111110110100111001111021121221221111122221212221111121122211212212122211121112221211222121211211111111111111111", "positions_angstrom": [[8.595, 2.858, 5.286], [7.49, 2.323, 7.596], [4.572, 2.184, 7.881], [2.134, 5.324, 12.089], [8.938, 7.068, 8.538], [7.246, 3.088, 6.187], [4.482, 1.883, 6.292], [7.182, 4.684, 6.47], [7.399, 3.569, 11.867], [3.559, 0.765, 9.906], [0.291, 10.341, 7.951], [3.583, 8.041, 5.834], [9.866, 8.601, 6.244], [5.073, 6.066, 6.398], [10.054, 2.414, 5.888], [9.983, 4.82, 11.682], [4.493, 6.569, 11.906], [4.988, 1.452, 9.252], [5.518, 2.758, 10.101], [5.875, 2.416, 5.607], [7.478, 7.368, 6.436], [3.532, 6.531, 6.438], [8.811, 2.454, 8.518], [5.097, 0.32, 15.556], [6.568, 6.095, 6.973], [8.817, 3.674, 9.57], [1.848, 9.347, 10.388], [4.406, 3.358, 15.471], [2.935, 6.519, 7.959], [3.491, 4.907, 9.942], [10.207, 0.818, 5.55], [3.209, 9.513, 6.422], [3.454, 3.424, 16.816], [0.563, 9.041, 11.359], [3.308, 8.691, 12.92], [4.749, 4.13, 12.134], [8.988, 1.145, 9.469], [2.65, 5.409, 5.625], [6.499, 6.269, 8.594], [6.026, 0.302, 9.214], [4.184, 0.282, 6.046], [2.167, 3.931, 6.166], [1.027, 5.716, 9.722], [8.343, 9.506, 8.063], [10.048, 2.59, 7.498], [7.617, 6.945, 9.572], [5.284, 4.664, 15.186], [9.527, 10.202, 8.96], [7.839, 5.824, 10.769], [0.786, 3.398, 5.462], [3.685, 5.208, 11.509], [4.454, 8.23, 11.939], [9.814, 9.406, 10.335], [4.321, 8.754, 10.411], [0.744, 5.831, 11.317], [2.064, 4.099, 7.8], [3.237, 9.666, 9.604], [5.914, 8.714, 12.55], [1.741, 9.798, 5.826], [8.538, 4.405, 10.964], [8.673, 8.107, 7.268], [3.147, 9.31, 8.024], [0.445, 7.388, 11.721], [8.221, 8.561, 13.964], [6.624, 8.707, 14.056], [3.262, 2.797, 5.761], [2.335, 5.307, 8.871], [7.198, 8.224, 10.311], [5.568, 1.556, 12.432], [5.805, 2.911, 11.67], [0.526, 9.993, 12.631], [0.245, 10.005, 6.36], [4.312, 1.762, 22.97], [5.995, 3.696, 17.543], [8.103, 5.396, 18.765], [1.87, 1.761, 23.031], [9.212, 0.121, 18.903], [3.02, 3.51, 22.605], [9.52, 7.01, 21.016], [1.117, 8.794, 17.627], [10.931, 5.26, 21.506], [9.56, 8.765, 22.967], [5.441, 5.244, 19.456], [2.667, 7.394, 17.828], [1.811, 5.493, 15.724], [5.14, -0.314, 17.059], [3.071, 1.927, 19.112], [9.56, 1.764, 22.969], [7.118, 1.762, 23.024], [3.018, 0.01, 22.604], [6.799, 0.013, 21.206], [8.006, 7.366, 17.077], [8.266, 3.512, 22.598], [4.312, 3.472, 18.807], [1.87, 8.758, 23.03], [10.933, 1.762, 21.501], [9.522, 0.018, 21.013], [1.518, 3.366, 15.491], [4.059, 0.306, 18.909], [7.648, 0.025, 17.386], [8.076, 2.033, 15.33], [10.226, -0.287, 17.25], [3.019, 7.009, 22.607], [5.572, 1.641, 19.114], [1.505, 5.529, 17.723], [5.681, 5.262, 21.496], [6.795, 3.513, 21.207], [8.266, 7.011, 22.599], [8.042, 8.775, 19.237], [7.16, 2.055, 17.214], [4.272, 0.013, 21.019], [10.56, 7.001, 17.354], [7.119, 5.263, 23.022], [4.312, 8.765, 22.976], [9.173, 7.034, 18.911], [4.27, 7.016, 21.02], [4.278, 6.805, 18.96], [8.269, 0.013, 22.596], [1.548, 0.011, 21.215], [10.934, 8.76, 21.5], [10.665, 5.329, 19.358], [9.708, 3.437, 18.849], [3.032, 5.112, 18.919], [5.682, 1.762, 21.498], [0.716, 3.664, 17.389], [8.015, 5.217, 15.198], [10.622, 1.708, 19.393], [1.546, 3.513, 21.219], [1.872, 5.26, 23.037], [4.315, 5.262, 22.973], [10.68, 8.763, 19.41], [7.12, 8.763, 23.024], [5.334, 1.933, 15.718], [5.21, 8.767, 19.292], [9.517, 3.518, 21.014], [4.268, 3.516, 21.017], [9.56, 5.261, 22.978], [8.24, 1.954, 18.91], [1.547, 7.006, 21.218], [6.682, 8.768, 17.751], [5.681, 8.763, 21.501], [6.991, 5.448, 17.034], [3.652, 0.026, 14.942], [6.797, 7.013, 21.208], [2.901, 0.699, 12.694], [2.555, -0.255, 17.56], [7.195, 10.314, 11.115], [8.567, 3.653, 17.102], [2.137, 0.017, 15.83], [6.474, 5.674, 13.352], [5.858, 7.542, 14.822], [3.246, 3.053, 14.355], [5.515, 6.911, 17.394], [1.362, 8.921, 15.569], [10.34, 3.812, 14.573], [8.811, 3.618, 15.332], [1.223, 1.355, 15.254], [9.891, 6.874, 14.962], [3.426, 7.35, 15.144], [6.31, -0.321, 14.713], [9.558, 0.119, 14.816]]}, "run_times": ["melt and quench of 2 cells with the learned potential PET-MAD, 64 runs (161 atoms): 2,512 to 5,317 s each on 4 vCPUs (AMD EPYC, Intel Xeon).", "r²SCAN relaxation, 128 runs (161 atoms): 124 to 1,238 s each on 16 vCPUs (AMD EPYC, Intel Xeon).", "HSE06 single point, 4 runs (161 atoms): 548 to 778 s each on 16 vCPUs (AMD EPYC, Intel Xeon)."]}